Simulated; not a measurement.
{"formula": "ZrSnO4", "space_group": "I-4m2", "property": "orbital make-up of the electronic states", "method": {"name": "r²SCAN, with Löwdin's projections of the states", "program": "our DFT code", "known_error": "In our tests on 61 crystals, our DFT code and VASP agreed within 0.05 eV on a centre and 1 point on a share nine times in ten, but another choice of orbitals often changes a share by 10 to 60% of itself, and typically moves a centre by 0.1 eV, or by 0.3 for an early metal's d and 0.7 for a metal's p."}, "notes": ["Our DFT code projects the states on free atoms' orbitals, made orthogonal by Löwdin's method, and our own script averages over energy, so counts and shares are approximate.", "A shell's centre is the mean energy of the middle 80% of its filled states, over all its element's atoms, and its marks are the means around their 10% and 90% points. Its count includes its share of the bonds, so a formally empty shell has one too.", "What a shell has below the lowest energy that is counted, as in the 2s bands of N, O and F, is left out, so its count can be short.", "Energies are from the valence-band top, and states are counted down to −12 eV, or −17 for Sn 5s. A shell may have gaps between its marks, so its centre is a mean and needn't be a level. Weight in a distant band can pull a mark far out, and the centre too.", "The shares of the highest filled and the lowest empty state are means over any states that are degenerate with them. Those within 0.3 eV can differ, since a flatter band nearby can outweigh that state.", "These states are calculated without spin–orbit coupling, which would split Sn 5p.", "The remaining notes are on the crystal's structure and ground state.", "The gap in r²SCAN is typically 20 to 30% too narrow, by our tests."], "caution": "Some of these results are doubtful; see the notes after them.", "values": {"filled_shells": {"Zr 4d": {"electrons_per_atom": 1.7, "centre_eV": -2.65, "lower_mark_eV": -4.5, "upper_mark_eV": -1.2}, "Sn 5s": {"electrons_per_atom": 0.6, "centre_eV": -5.84, "lower_mark_eV": -9.0, "upper_mark_eV": -2.7}, "Sn 5p": {"electrons_per_atom": 0.9, "centre_eV": -3.31, "lower_mark_eV": -4.9, "upper_mark_eV": -1.6}, "O 2p": {"electrons_per_atom": 5.0, "centre_eV": -1.79, "lower_mark_eV": -4.3, "upper_mark_eV": -0.3}}, "shares_within_0.3_eV_of_the_valence_band_top_percent": {"O 2p": 97, "Zr 4d": 2, "the rest": 2}, "shares_within_0.3_eV_of_the_conduction_band_bottom_percent": {"Sn 5s": 37, "O 2p": 20, "Sn 5p": 1, "the rest": 42}, "shares_of_the_highest_filled_state_percent": {"O 2p": 96, "Zr 4d": 3, "the rest": 1}, "shares_of_the_lowest_empty_state_percent": {"Sn 5s": 36, "O 2p": 18, "the rest": 46}}, "structure": {"cell": {"a": 3.969, "c": 10.718}, "sites": [["Zr", "2a", 0, 0, 0], ["Sn", "2c", 0, 0.5, 0.25], ["O", "4e", 0, 0, 0.2027], ["O", "4f", 0, 0.5, 0.0541]], "relaxed_in": "r²SCAN", "starting_structure": "a calculated one from the Alexandria database"}, "ground_state": {"method": "r²SCAN", "program": "our DFT code", "energy_above_hull_meV_per_atom": 86, "magnetic_order": "none"}, "notes_on_the_results": {"notes": ["The rest of the states lies in shells that aren't named, such as most elements' outer s, or in no orbital, as between the atoms. At the conduction-band bottom it is so large that the named shells are a poor description. Most metals' empty p shells aren't projected on, so their neighbours' counts and shares take in part of that weight.", "The remaining notes are on the crystal's structure and ground state.", "Another structure of this formula, one from Alexandria in space group Cmmm, lies 44 meV per atom below the crystal."]}, "run_times": {"this_property": ["Our DFT code, r²SCAN single point with density of states (6 atoms, 7×7×7 k-mesh, 15×15×15 k-mesh for the density of states): 20 s on 4 vCPUs (AMD EPYC)."]}}